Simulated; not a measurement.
{"material": "amorphous SiO₂/largely crystalline HfO₂ with an oxide layer of 75% Ti and 25% Ge", "family": "dipole layers between amorphous silica and largely crystalline hafnia", "design": {"dopant": "Ti", "codopant": "Ge", "share": 25}, "added_cations_1e14_per_cm2": {"Ge": 1.81, "Ti": 5.44}, "method": "Learned potentials made this structure. NEP89 quenched the two films, and PET-MAD relaxed them, and then, with every mass set to 25 u, melted the middle of the stack at 5000 K, held it at 3200 K for 4.5 ps, cooled it to 1400 K in 9 ps and then to 100 K, and relaxed it. r²SCAN at 500 eV (PAW, Γ point, dipole correction) then relaxed it for up to 12 steps, towards 0.12 eV/Å. Atoms tagged 0 stayed where the potentials put them, and those tagged 2 moved as one body. The undoped stacks' and crystalline oxides' values were calculated beforehand in the DFT code, with the same PAW files. A threshold shift is the vacuum step of a blank, which is the same stack with a layer of HfO₂, less this stack's.", "check_against_measurements": "This method missed its check: for six elements, differences between mean shifts were 0.32 V off, where 0.25 was allowed and predicting no change gives 0.44. That supports a large change's direction, and not its size. The other quantities are unchecked. No measured shift was compared for Ge. Measured with Ti alone, in other stacks: about +0.25 V for 1 nm of its oxide (Maeng et al., Applied Physics Letters 96, 082905, 2010).", "limits": "There is no silicon channel, gate metal or fixed charge, and the layer was put at the interface by hand. The potentials have no explicit long-range electrostatics. PET-MAD's energies favour large dipoles more than r²SCAN's do, so it probably exaggerates differences between layers. The slab's free faces can set its gap. The melt's height is fixed by an assumed volume for each oxide, which the added thickness mostly repeats.", "note": "This is one small glass. Its step scatters from glass to glass by 0.6 to 1.2 V, depending on the layer, so only the mean of many is a prediction. A state's shares are as the DFT code divides it among the atoms, and another division would give other shares.", "zero_of_the_shifts": "The blank only adds HfO₂ to HfO₂, which should shift nothing, yet its vacuum step lies 0.26 ± 0.05 V from that of the stack with no layer, for an unknown cause. So the zero of these shifts is unsure by about that much, and those from the blank were mostly more negative than the measured ones. This layer's mean shift is negative from the blank and positive from the stack with no layer, so the calculation doesn't show which way it moves a threshold.", "threshold_shift_of_all_cells_V": {"mean": -0.078, "standard_error": 0.054, "cells": 124, "mean_from_the_stack_with_no_layer": 0.187}, "r2SCAN": {"vacuum_step_hafnia_less_silica_eV": -2.432, "slab_gap_eV": 2.905, "highest_filled_state_shares": {"Si": 0.01, "O": 0.95, "Hf": 0.02, "Ge": 0.0, "Ti": 0.01}, "lowest_empty_state_shares": {"Si": 0.0, "O": 0.24, "Hf": 0.04, "Ge": 0.01, "Ti": 0.7}, "threshold_shift_V": 0.827, "largest_force_left_eV_per_angstrom": 0.088, "dopants": {"Ge": {"effective_coordination_number": 3.98, "oxygen_bond_angstrom": 1.747, "share_of_its_oxygens_on_Si": 0.5, "share_of_its_oxygens_on_Hf": 0.38}, "Ti": {"effective_coordination_number": 4.2, "oxygen_bond_angstrom": 1.853, "share_of_its_oxygens_on_Si": 0.42, "share_of_its_oxygens_on_Hf": 0.5}}, "Si_O_Si_bridges": 38, "oxygens_on_one_Si": 20, "O_O_bonds": 0}, "structure_from_the_learned_potentials": {"cell_angstrom": [10.5, 10.5, 29.0], "elements": "Si Si O O Si O O Si O Si Si Si O O O O Si Si O O O O Si O O O O O Si O Si O O O O O Si O Si O Si O O O O O O O O O Si O Si Si Si Si O Si O O O O O Si Si O O O O O O Si O Hf O Hf O O O O O O O O O Hf O Hf Hf O O O O O O Hf Hf O Hf Hf O O O O O O Hf Hf O Hf Hf Hf O O Hf O Hf O O Hf O Hf O O Hf Hf O Hf O O O O O O Hf O O O O Hf O Hf O O O O O Ge O O O O O Ti Ti O Ti Ti O O O Ti O O Ti Ge O O", "tags": "011000010001101000101101010110100101011010111000000101110001111011010101222121111121211212211212111121122221112122212222222212112221112211221111111111111111111111111111", "positions_angstrom": [[4.136, 7.156, 6.344], [9.64, 1.27, 16.17], [7.588, 2.062, 10.633], [8.192, 3.64, 8.662], [0.783, 10.255, 5.996], [3.46, 0.611, 9.028], [5.888, 6.121, 8.563], [6.108, 8.038, 11.663], [10.328, 5.417, 7.941], [1.398, 2.364, 6.49], [1.23, 7.497, 5.915], [7.591, 9.314, 16.157], [7.569, 8.41, 10.989], [1.045, 3.868, 6.066], [2.349, 3.066, 9.728], [9.166, 0.664, 8.861], [3.33, 0.616, 7.421], [4.938, 7.411, 8.959], [5.485, 9.334, 12.385], [4.761, 0.127, 6.881], [7.06, 4.058, 12.325], [8.463, 8.055, 15.704], [5.347, 4.935, 7.541], [3.463, 0.633, 11.647], [4.253, 4.158, 8.45], [7.163, 9.093, 17.78], [7.31, 9.97, 7.097], [1.247, 6.674, 9.977], [8.995, 7.632, 10.84], [4.71, 5.647, 6.225], [8.742, 2.27, 9.543], [0.608, 2.029, 7.871], [0.932, 1.259, 5.361], [1.212, 0.802, 10.238], [3.703, 7.352, 7.903], [3.444, 4.939, 11.039], [5.804, 9.42, 7.165], [5.104, 3.028, 10.605], [9.743, 7.156, 15.284], [8.168, 1.87, 6.716], [1.004, 2.214, 9.484], [9.794, 10.191, 6.592], [6.566, 4.817, 15.501], [6.012, 1.646, 12.616], [2.329, 9.019, 10.478], [0.265, 6.257, 5.472], [1.03, 7.616, 7.544], [5.348, 8.243, 6.097], [2.071, 10.156, 7.014], [5.714, 8.797, 8.669], [7.937, 3.423, 7.089], [10.15, 2.8, 10.153], [8.584, 0.428, 7.339], [2.653, 0.095, 10.362], [3.801, 3.79, 9.968], [1.392, 7.849, 11.124], [6.418, 3.913, 6.912], [10.377, 4.962, 6.379], [2.784, 7.264, 5.487], [4.982, 7.451, 10.599], [10.356, 8.333, 11.453], [9.153, 4.334, 16.701], [6.46, 6.888, 12.786], [0.256, 6.779, 8.71], [6.425, 2.777, 11.537], [9.617, 2.285, 14.931], [2.973, 2.084, 6.791], [9.363, 7.427, 9.261], [0.846, 8.879, 5.145], [0.494, 7.987, 14.638], [8.918, 4.305, 6.134], [7.572, 4.589, 16.738], [3.444, 0.264, 23.791], [10.063, 7.261, 22.328], [5.93, 2.012, 22.028], [8.081, 5.66, 19.838], [5.927, 5.511, 22.035], [5.064, 1.982, 18.757], [7.065, 3.141, 17.396], [4.536, 7.249, 20.109], [4.672, 9.039, 18.234], [2.037, 0.124, 19.841], [0.678, 9.01, 22.035], [7.141, 7.468, 19.81], [0.676, 5.512, 22.041], [0.456, 7.128, 18.674], [1.825, 2.269, 18.325], [2.15, 2.012, 23.419], [2.438, 1.973, 16.175], [8.692, 3.76, 23.796], [8.653, 2.017, 21.832], [3.49, 0.535, 16.993], [9.787, 0.324, 20.121], [3.406, 2.019, 21.836], [7.238, 0.373, 19.639], [10.063, 3.762, 22.324], [3.291, 1.882, 19.728], [1.82, 2.135, 14.292], [0.189, 3.899, 18.024], [8.457, 2.17, 19.724], [5.928, 9.011, 22.032], [9.865, 9.016, 18.31], [7.401, 3.792, 20.023], [3.404, 9.01, 21.839], [3.441, 3.761, 23.794], [8.65, 5.511, 21.839], [2.149, 5.51, 23.424], [3.178, 8.91, 19.671], [8.539, 0.128, 16.04], [8.427, 9.086, 19.689], [2.149, 9.01, 23.423], [0.607, 0.125, 18.449], [8.692, 0.264, 23.786], [8.69, 7.261, 23.798], [7.398, 9.01, 23.42], [9.716, 5.498, 18.839], [10.066, 0.262, 22.319], [6.251, 3.76, 23.845], [3.401, 5.511, 21.838], [7.4, 2.012, 23.416], [3.441, 7.261, 23.792], [4.816, 0.262, 22.321], [6.253, 0.263, 23.845], [1.001, 3.76, 23.851], [3.272, 5.581, 19.666], [7.398, 5.51, 23.422], [4.482, 5.605, 18.065], [4.526, 5.52, 15.799], [1.003, 0.262, 23.846], [1.0, 7.264, 23.855], [6.25, 7.262, 23.848], [10.097, 3.284, 19.992], [4.528, 0.145, 20.181], [5.973, 0.785, 16.839], [4.812, 3.761, 22.32], [8.652, 9.008, 21.837], [3.896, 3.751, 20.205], [1.811, 8.755, 17.886], [0.678, 2.013, 22.032], [4.813, 7.259, 22.322], [3.951, 5.322, 13.898], [5.749, 7.224, 18.19], [9.685, 7.435, 20.268], [1.635, 5.226, 18.58], [1.187, 4.554, 13.171], [8.765, 6.208, 11.621], [2.676, 6.376, 16.062], [5.502, 2.467, 17.11], [6.256, 9.415, 15.272], [1.197, 3.674, 16.183], [5.419, 7.182, 16.267], [4.267, 0.646, 14.364], [0.679, 0.646, 16.395], [2.708, 5.464, 12.632], [4.549, 9.99, 15.732], [2.175, 7.191, 12.362], [1.84, 7.897, 15.943], [5.732, 0.084, 18.599], [3.216, 8.883, 15.305], [2.001, 7.296, 20.015], [9.574, 1.812, 17.802], [7.754, 5.642, 13.004], [7.24, 5.744, 17.895], [4.183, 3.266, 16.296], [0.598, 3.388, 14.439], [4.816, 0.402, 12.712], [0.071, 6.821, 16.691], [9.085, 5.971, 14.36]]}, "structure_after_r2SCAN": {"cell_angstrom": [10.5, 10.5, 29.0], "elements": "Si Si O O Si O O Si O Si Si Si O O O O Si Si O O O O Si O O O O O Si O Si O O O O O Si O Si O Si O O O O O O O O O Si O Si Si Si Si O Si O O O O O Si Si O O O O O O Si O Hf O Hf O O O O O O O O O Hf O Hf Hf O O O O O O Hf Hf O Hf Hf O O O O O O Hf Hf O Hf Hf Hf O O Hf O Hf O O Hf O Hf O O Hf Hf O Hf O O O O O O Hf O O O O Hf O Hf O O O O O Ge O O O O O Ti Ti O Ti Ti O O O Ti O O Ti Ge O O", "tags": "011000010001101000101101010110100101011010111000000101110001111011010101222121111121211212211212111121122221112122212222222212112221112211221111111111111111111111111111", "positions_angstrom": [[4.136, 7.156, 6.344], [9.579, 0.821, 15.741], [7.47, 1.959, 10.546], [8.192, 3.64, 8.662], [0.783, 10.255, 5.996], [3.46, 0.611, 9.028], [5.888, 6.121, 8.563], [6.096, 8.043, 11.63], [10.328, 5.417, 7.941], [1.398, 2.364, 6.49], [1.23, 7.497, 5.915], [7.483, 8.918, 15.83], [7.554, 8.451, 10.96], [1.045, 3.868, 6.066], [2.287, 3.028, 9.712], [9.166, 0.664, 8.861], [3.33, 0.616, 7.421], [4.938, 7.411, 8.959], [5.456, 9.331, 12.357], [4.761, 0.127, 6.881], [6.962, 3.982, 12.129], [8.305, 7.611, 15.425], [5.347, 4.935, 7.541], [3.398, 0.602, 11.64], [4.253, 4.158, 8.45], [7.084, 8.71, 17.45], [7.31, 9.97, 7.097], [1.207, 6.641, 9.996], [8.968, 7.666, 10.749], [4.71, 5.647, 6.225], [8.69, 2.24, 9.534], [0.608, 2.029, 7.871], [0.932, 1.259, 5.361], [1.175, 0.75, 10.205], [3.703, 7.352, 7.903], [3.374, 4.977, 10.876], [5.804, 9.42, 7.165], [4.963, 2.915, 10.588], [9.631, 6.802, 14.985], [8.168, 1.87, 6.716], [0.945, 2.174, 9.484], [9.794, 10.191, 6.592], [6.414, 4.281, 15.221], [5.904, 1.614, 12.636], [2.308, 8.978, 10.5], [0.265, 6.257, 5.472], [1.03, 7.616, 7.544], [5.348, 8.243, 6.097], [2.071, 10.156, 7.014], [5.714, 8.797, 8.669], [7.937, 3.423, 7.089], [10.094, 2.747, 10.181], [8.584, 0.428, 7.339], [2.621, 0.058, 10.337], [3.735, 3.744, 9.912], [1.362, 7.812, 11.142], [6.418, 3.913, 6.912], [10.377, 4.962, 6.379], [2.784, 7.264, 5.487], [4.96, 7.457, 10.59], [10.319, 8.302, 11.448], [9.075, 3.87, 16.3], [6.463, 6.857, 12.701], [0.256, 6.779, 8.71], [6.31, 2.664, 11.459], [9.56, 1.858, 14.528], [2.973, 2.084, 6.791], [9.378, 7.519, 9.181], [0.846, 8.879, 5.145], [0.31, 7.739, 14.377], [8.918, 4.305, 6.134], [7.498, 4.117, 16.39], [3.243, -0.19, 23.386], [9.863, 6.808, 21.923], [5.729, 1.558, 21.623], [7.98, 5.226, 19.428], [5.727, 5.058, 21.63], [5.029, 1.585, 18.502], [7.031, 2.687, 17.135], [4.386, 6.833, 19.693], [4.579, 8.607, 17.766], [1.879, -0.338, 19.474], [0.478, 8.556, 21.63], [7.012, 7.025, 19.421], [0.476, 5.059, 21.636], [0.334, 6.679, 18.292], [1.637, 1.814, 17.966], [1.95, 1.559, 23.015], [2.412, 1.484, 15.718], [8.492, 3.307, 23.391], [8.452, 1.564, 21.427], [3.376, 0.162, 16.909], [9.629, -0.115, 19.712], [3.205, 1.565, 21.431], [7.098, -0.074, 19.336], [9.863, 3.308, 21.92], [3.145, 1.414, 19.275], [1.761, 1.735, 13.834], [0.105, 3.428, 17.619], [8.266, 1.757, 19.306], [5.728, 8.557, 21.627], [9.777, 8.57, 17.922], [7.253, 3.387, 19.679], [3.204, 8.556, 21.434], [3.241, 3.308, 23.389], [8.45, 5.057, 21.434], [1.949, 5.057, 23.019], [3.037, 8.471, 19.234], [8.462, -0.313, 15.604], [8.315, 8.648, 19.285], [1.949, 8.556, 23.018], [0.484, -0.274, 18.063], [8.492, -0.189, 23.381], [8.49, 6.808, 23.393], [7.198, 8.556, 23.015], [9.631, 5.035, 18.453], [9.866, -0.192, 21.914], [6.05, 3.307, 23.44], [3.2, 5.057, 21.433], [7.2, 1.559, 23.011], [3.24, 6.807, 23.388], [4.616, -0.191, 21.916], [6.053, -0.19, 23.44], [0.8, 3.306, 23.446], [3.133, 5.134, 19.263], [7.198, 5.057, 23.018], [4.385, 5.168, 17.696], [4.438, 5.065, 15.468], [0.803, -0.191, 23.441], [0.8, 6.81, 23.45], [6.05, 6.808, 23.443], [9.917, 2.826, 19.578], [4.365, -0.335, 19.778], [5.892, 0.396, 16.561], [4.612, 3.308, 21.915], [8.452, 8.554, 21.432], [3.688, 3.295, 19.792], [1.727, 8.308, 17.497], [0.478, 1.56, 21.627], [4.613, 6.806, 21.917], [3.908, 4.892, 13.579], [5.644, 6.775, 17.816], [9.528, 6.974, 19.863], [1.537, 4.778, 18.153], [1.106, 4.314, 12.934], [8.706, 6.17, 11.368], [2.581, 6.014, 15.638], [5.433, 2.08, 16.845], [6.101, 9.032, 15.014], [1.177, 3.16, 15.798], [5.349, 6.723, 15.891], [4.098, 0.462, 14.388], [0.62, 0.201, 15.977], [2.587, 5.315, 12.465], [4.434, 9.559, 15.616], [2.118, 7.098, 12.374], [1.735, 7.534, 15.579], [5.617, -0.335, 18.285], [3.1, 8.586, 14.991], [1.86, 6.853, 19.626], [9.476, 1.336, 17.378], [7.709, 5.542, 12.714], [7.162, 5.307, 17.504], [4.084, 2.843, 16.05], [0.546, 2.973, 14.048], [4.719, 0.354, 12.72], [-0.007, 6.364, 16.316], [9.021, 5.616, 14.056]]}, "run_times": ["melt and quench of 2 cells with the learned potential PET-MAD, 64 runs (168 atoms): 2,078 to 5,121 s each on 4 vCPUs (AMD EPYC, Intel Xeon).", "r²SCAN relaxation, 128 runs (168 atoms): 101 to 669 s each on 16 vCPUs (AMD EPYC, Intel Xeon).", "HSE06 single point, 4 runs (168 atoms): 376 to 597 s each on 16 vCPUs (AMD EPYC)."]}